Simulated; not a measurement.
{"formula": "Lu2O3", "space_group": "Ia-3", "property": "quasiparticle band gap", "method": {"name": "G₀W₀ from r²SCAN with the DFT code's correction for the incomplete basis and the self-energy's off-diagonal terms, without phonons or spin–orbit coupling, but for the values that name the coupling", "program": "The DFT code, with the basis correction and the off-diagonal terms from", "known_error": "In our tests on 3 compounds of Lu, G₀W₀ from r²SCAN with the basis correction and the self-energy's diagonal alone was 0.5 eV (8%) wider than the one measured band gap, of 5.79 eV. It lay from 0 to 0.12 eV below the 2 measured optical gaps, which excitons can lower, and differed from them by 4% in the median. Spin–orbit coupling was included in 2 of those tests. This record also has the off-diagonal terms, which usually narrow the gaps of Lu's oxides. With them and with spin–orbit coupling, in one compound of Lu, G₀W₀ from r²SCAN was 0.1 eV (1%) wider than the one measured band gap, of 5.79 eV."}, "notes": ["For the gap with spin–orbit coupling, each band edge is moved as the coupling moves it in r²SCAN.", "r²SCAN puts lutetium's filled 4f level too high, so the change that the coupling makes there may be far too large.", "Excitons absorb light below this gap: by some tens of meV in a covalent semiconductor, by up to several tenths of an eV in an oxide, and by 1 to 4 eV where molecular ions or separate groups, such as NO₂⁻ or VO₄³⁻, hold them."], "caution": "The crystal's structure or ground state is in some doubt; see the notes after the results.", "values": {"band_gap_eV": 6.06, "gap_type": "direct", "valence_top_at": "Γ", "conduction_bottom_at": "Γ", "least_direct_gap_eV": 6.06, "numerical_error_eV": 0.25, "quasiparticle_weight_at_valence_top": 0.78, "quasiparticle_weight_at_conduction_bottom": 0.85, "gap_between_the_same_states_in_r²SCAN_eV": 4.1, "gap_between_the_same_states_with_bare_exchange_eV": 15.5, "band_gap_with_spin_orbit_eV": 5.85, "least_direct_gap_with_spin_orbit_eV": 5.85}, "measured": ["The measured band gap is 5.79 eV, at an unstated temperature, taken here to be of the form with space group Ia-3 (quoted by Gillen et al., arXiv:1208.0503, 2012).", "A measured gap includes the effects of vibrations and of spin–orbit coupling, which usually narrow it, and an optical one is lower again by the exciton's binding. Where the gap is indirect, a value that isn't said to be direct or indirect may be the lowest direct gap.", "Measured: band gap 5.5 eV.", "Measured: band gap 5.8 eV (cubic).", "Measured: band gap 5.5 eV (optical edge).", "Measured: band gap 5.79 eV (optical spectra)."], "structure": {"cell": {"a": 10.358}, "sites": [["Lu", "8a", 0, 0, 0], ["Lu", "24d", 0.2831, 0, 0.25], ["O", "48e", 0.0975, 0.1417, 0.6298]], "relaxed_in": "r²SCAN", "starting_structure": "a calculated one from the Materials Project"}, "ground_state": {"method": "r²SCAN", "program": "dft", "energy_above_hull_meV_per_atom": 0, "band_gap_eV": 4.1, "magnetic_order": "none"}, "notes_on_the_results": {"notes": ["On 8 k-points, with the screening and the empty bands cut off at 100 eV, G₀W₀'s gap is an unconverged 5.87 eV between the two states that form the edges with the basis correction, but before the bands mix. Extrapolating the mesh, from 2 and 8 points, changes that by +0.02 eV. The DFT code's own correction for the incomplete basis, taken from two further runs on that finer mesh, one without it and one with it and with the program's own choice of bands and screening cutoff, changes it by +0.56 eV. The self-energy's off-diagonal terms, which let the bands mix, are from one more run on that mesh, and change the gap by −0.39 eV. The numerical error is about ±0.25 eV, mostly from the basis. The basis's share of that error isn't measured for this crystal, but is taken as 40% of the correction, and at least 0.25 eV. That of the mixing isn't estimated, and is left out.", "Where r²SCAN mixes Lu's filled 4f levels into the valence top, the off-diagonal terms can undo part of that and raise the top, though no second code has checked by how much.", "The weights Z, the gaps between the same states and any remark on the bands' order are for the states before they mix.", "The compact f levels of Lu converge very slowly with the basis in GW, so where they form a band edge, the gap rests on the DFT code's correction for that basis, and may be off by a few tenths of an eV. Its accuracy isn't established for Lu, where the error may be larger.", "The quasiparticle equation is linearised, but for the off-diagonal terms' effect, which is the difference between its roots with and without them. The weights Z are from the runs without the basis correction.", "The DFT code gives the quasiparticle levels and their correction for the basis, and our own scripts extrapolate them in k-points and interpolate them onto a denser mesh of k-points.", "The remaining notes are on the crystal's structure and ground state.", "Learned potentials relaxed some other structures of this formula and put them higher, and DFT didn't calculate them, so one may still be lower."]}, "run_times": {"this_property": ["G₀W₀@r²SCAN quasiparticle energies with their ground state (40 atoms, 2 k-points, 1,534 bands, 100 eV screening cutoff): 35 min on 4 vCPUs (Intel Xeon).", "G₀W₀@r²SCAN quasiparticle energies with their ground state (40 atoms, 2×2×2 k-mesh, 1,534 bands, 100 eV screening cutoff): 26 min on 16 vCPUs (Intel Xeon).", "G₀W₀@r²SCAN quasiparticle energies without the basis correction, with their ground state (40 atoms, 2×2×2 k-mesh, 1,534 bands, 100 eV screening cutoff): 2.8 min on 16 vCPUs (Intel Xeon).", "G₀W₀@r²SCAN quasiparticle energies with the basis correction, with their ground state (40 atoms, 2×2×2 k-mesh, 1,175 bands, 101 eV screening cutoff): 56 s on 16 vCPUs (Intel Xeon).", "G₀W₀@r²SCAN quasiparticle energies with the basis correction and off-diagonal terms, with their ground state (40 atoms, 2×2×2 k-mesh, 1,175 bands, 101 eV screening cutoff): 2.4 min on 16 vCPUs (Intel Xeon).", "r²SCAN+SOC single point with band energies (40 atoms, 3×3×3 k-mesh, with a search for the band edges): 17 min on 16 vCPUs (AMD EPYC).", "Together these used 15 vCPU-hours."]}}